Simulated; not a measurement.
{"material": "Ag(111) on AlF₃(10−10) (rhombohedral trifluoride structure)", "family": "metal films on oxides and halides", "design": {"metal": "Ag(111)", "substrate": "AlF3(10-10)"}, "interface": "Ag(111) on AlF₃(10−10) (rhombohedral trifluoride structure)", "metal_structure": "fcc", "model": "A clean film on a clean face, at 0 K. It is strained to a common cell with at least six of its atoms to a layer, and never to a smaller one or a multiple of that, even where the two lattices match, so it usually meets the face at many different sites. The work of adhesion is the work to part them, or twice the metal's surface energy if that is less. The contact angle follows from it by the Young–Dupré equation.", "method": "r²SCAN+rVV10 with PAW at 450 eV, in the DFT code. The learned potential PET-MAD searched for the face's reconstruction and the film's placing, and DFT relaxed the lowest that it found, with the ceramic's lower half held and the film's outer layers rigid. There is no dipole correction. Each material's crystal and surface energy, and an insulator's band edges, were calculated once beforehand, and aren't among this design's timed runs.", "check_against_measurements": {"summary": "The work of adhesion was compared with published wetting, mostly read at second hand (Harding 1970, Ogino 1973, Li 1992, Gladkikh 2015, and others). Nearly all is of liquid drops, whose works were divided by 0.78, the median ratio of the liquids' measured tensions to the calculated surface energies. On 46 pairs, changes were 0.73 J/m² off, against 0.84 for predicting none, but changes of substrate alone were no better than predicting none, and Fe, Co and Ni on silica came out about 1 J/m² too low. So the least change is supported only for a change of metal. A single contact angle, fitted to all pairs, does better, at 0.60. Pairs that reacted in the laboratory were left out, though some are allowed here, such as Ti on MgO. The angle was not scored, and the height and the barrier are unchecked. Three pairs that were found later, on Y₂O₃ and BaTiO₃, were missed by 0.4 to 0.6 J/m², and leave those figures nearly as they are. Only 16 of the listed crystals were compared, so the rest are unchecked, as are films of Sb, Bi and compounds.", "properties": {"work of adhesion": {"bar": "missed, with an error in a change of 0.73 J/m² where at most 0.45 was allowed, and 73% of signs right where 80% were needed", "least_change_taken_as_resolved": "0.8 J/m²"}}, "failed": {"a work of adhesion's change between two substrates": "an error in a change of 0.68 J/m², against a bar of 0.45 and 0.60 for predicting no change"}}, "work_of_adhesion_J_per_m2": 0.22, "work_to_part_J_per_m2": 0.22, "work_to_part_before_sides_relax_J_per_m2": 0.23, "work_to_part_by_PET_MAD_J_per_m2": 0.14, "given_back_as_sides_relax_J_per_m2": {"film": 0.0, "ceramic": 0.01}, "contact_angle_degrees": 145, "metal_surface_energy_J_per_m2": 1.24, "ceramic_surface_energy_mean_of_both_faces_J_per_m2": 1.28, "first_layer_above_highest_ceramic_atom_angstrom": 2.56, "first_layer_to_nearest_ceramic_atom": {"Ag–F": {"least_angstrom": 2.68, "mean_angstrom": 3.38, "film_atoms": 17, "film_atoms_near_the_least": 5, "near_means_within_angstrom": 0.35}, "Ag–Al": {"least_angstrom": 3.97, "mean_angstrom": 4.46, "film_atoms": 17, "film_atoms_near_the_least": 8, "near_means_within_angstrom": 0.35}}, "in_the_top_angstrom_of_a_cell_of_the_bare_face": "2 F", "area_angstrom2": 120.0, "film_principal_strains": [0.0491, -0.0648], "angle_as_laid_between_film_shortest_in_plane_bond_and_face_shortest_repeat_degrees": 30.0, "k_mesh": [5, 1, 1], "electron_barrier_with_HSE06_edges_eV": 2.3, "ceramic_HSE06_gap_on_its_mesh_eV": 10.71, "barrier_range_over_the_middle_atoms_eV": 0.55, "barrier_definition": "The bulk's HSE06 conduction edge, lined up on the electrostatic potential at the slab's middle atoms, less the slab's r²SCAN+rVV10 Fermi level. The range is the span of those atoms' line-ups. That span is between single sites of a thin, relaxed slab, and isn't the mean's error. In 173 test designs the innermost atoms alone moved the mean by at most about 0.25 eV.", "bulk_HSE06_and_r2SCAN_edges_seconds_on_16_CPUs": 45, "crystals": ["AlF₃ is indexed in R-3c, with a = 4.802 Å, c = 12.491 Å, as DFT relaxed it. It started from the Crystallography Open Database's entry 1000467, which PET-MAD relaxed first."], "structure_relaxed_by_PET_MAD": {"cell_angstrom": [[-1.723, 4.482, 0.0], [-23.319, -8.964, 0.0], [0.0, 0.0, 29.928]], "elements": ["F", "F", "F", "F", "F", "F", "Al", "Al", "Al", "Al", "F", "F", "F", "F", "F", "F", "F", "F", "F", "F", "F", "F", "Al", "Al", "Al", "Al", "F", "F", "F", "F", "F", "F", "F", "F", "F", "F", "F", "F", "Al", "Al", "Al", "Al", "F", "F", "F", "F", "F", "F", "F", "F", "F", "F", "F", "F", "Al", "Al", "Al", "Al", "F", "F", "F", "F", "F", "F", "F", "F", "F", "F", "F", "F", "Al", "Al", "Al", "Al", "F", "F", "F", "F", "F", "F", "F", "F", "F", "F", "F", "F", "Al", "Al", "Al", "Al", "F", "F", "F", "F", "F", "F", "Ag", "Ag", "Ag", "Ag", "Ag", "Ag", "Ag", "Ag", "Ag", "Ag", "Ag", "Ag", "Ag", "Ag", "Ag", "Ag", "Ag", "Ag", "Ag", "Ag", "Ag", "Ag", "Ag", "Ag", "Ag", "Ag", "Ag", "Ag", "Ag", "Ag", "Ag", "Ag", "Ag", "Ag", "Ag", "Ag", "Ag", "Ag", "Ag", "Ag", "Ag", "Ag", "Ag", "Ag", "Ag", "Ag", "Ag", "Ag", "Ag", "Ag", "Ag", "Ag", "Ag", "Ag", "Ag", "Ag", "Ag", "Ag", "Ag", "Ag", "Ag", "Ag", "Ag", "Ag", "Ag", "Ag", "Ag", "Ag"], "positions_angstrom": [[-9.545, -3.097, 5.5], [-21.205, -7.579, 5.5], [-5.054, 2.615, 5.503], [-16.714, -1.867, 5.503], [-7.877, 0.176, 6.797], [-19.537, -4.306, 6.797], [-4.026, -1.445, 6.904], [-15.685, -5.927, 6.904], [-11.508, 0.614, 6.903], [-23.168, -3.868, 6.903], [-1.625, 1.316, 6.797], [-13.285, -3.166, 6.797], [-11.884, -1.04, 6.922], [-23.544, -5.522, 6.922], [-5.413, -0.468, 6.921], [-17.072, -4.95, 6.921], [-6.192, 1.727, 7.905], [-17.852, -2.755, 7.905], [-10.993, -3.19, 7.902], [-22.653, -7.672, 7.902], [-3.051, -0.632, 8.058], [-14.711, -5.113, 8.058], [-0.953, 2.166, 8.077], [-12.613, -2.316, 8.077], [-6.809, -0.006, 8.078], [-18.469, -4.488, 8.078], [-10.241, 0.665, 8.059], [-21.901, -3.817, 8.059], [-7.124, -1.751, 8.369], [-18.784, -6.233, 8.369], [-2.355, 3.25, 8.37], [-14.015, -1.231, 8.37], [-1.512, 0.986, 9.309], [-13.172, -3.496, 9.309], [-8.015, 0.495, 9.309], [-19.675, -3.987, 9.309], [-11.724, -1.414, 9.477], [-23.383, -5.896, 9.477], [-7.773, -2.988, 9.477], [-19.433, -7.47, 9.477], [-1.943, -0.747, 9.477], [-13.603, -5.229, 9.477], [-5.545, -0.08, 9.477], [-17.205, -4.562, 9.477], [-4.12, 2.014, 9.749], [-15.78, -2.468, 9.749], [-9.263, -2.014, 9.749], [-20.922, -6.496, 9.749], [-10.148, 0.21, 10.609], [-21.808, -4.273, 10.609], [-3.288, -0.228, 10.609], [-14.948, -4.711, 10.609], [-7.018, -2.142, 10.951], [-18.678, -6.623, 10.95], [-4.803, 0.742, 10.821], [-16.462, -3.741, 10.822], [-10.623, -1.525, 10.821], [-22.283, -6.008, 10.82], [-2.54, 3.614, 10.952], [-14.201, -0.864, 10.953], [-11.027, -3.258, 11.05], [-22.685, -7.742, 11.047], [-6.262, 1.762, 11.047], [-17.923, -2.726, 11.049], [-5.425, -0.47, 12.0], [-17.08, -4.955, 12.003], [-11.896, -1.041, 12.0], [-23.554, -5.522, 12.002], [-4.066, 1.606, 12.257], [-15.724, -2.875, 12.256], [-23.229, -8.913, 12.289], [-11.567, -4.43, 12.291], [-7.452, 2.266, 12.287], [-19.114, -2.218, 12.288], [-9.498, -1.67, 12.258], [-21.157, -6.16, 12.255], [-8.044, 0.516, 12.439], [-19.717, -3.966, 12.442], [-1.524, 0.951, 12.439], [-13.187, -3.537, 12.458], [-2.386, 3.263, 13.502], [-14.042, -1.215, 13.502], [-7.143, -1.782, 13.503], [-18.803, -6.26, 13.501], [-10.908, -3.609, 13.615], [-22.58, -8.089, 13.616], [-8.534, -0.817, 13.367], [-20.2, -5.303, 13.366], [-2.779, 1.616, 13.367], [-14.443, -2.86, 13.374], [-6.419, 2.1, 13.616], [-18.084, -2.398, 13.618], [-3.059, 0.756, 14.737], [-14.747, -3.682, 14.762], [-9.317, -0.353, 14.732], [-20.987, -4.861, 14.736], [-3.217, 3.338, 17.305], [-0.924, 1.492, 17.288], [-6.079, 2.541, 17.252], [-3.791, 0.699, 17.311], [-8.909, 1.758, 17.294], [-6.622, -0.094, 17.287], [-10.052, -3.522, 17.266], [-9.474, -0.887, 17.319], [-12.863, -4.313, 17.29], [-12.323, -1.676, 17.283], [-15.729, -5.106, 17.294], [-15.164, -2.461, 17.32], [-18.556, -5.891, 17.294], [-18.006, -3.256, 17.271], [-21.418, -6.687, 17.294], [-20.855, -4.039, 17.291], [-23.716, -4.835, 17.268], [-2.194, 0.381, 19.692], [-1.63, 3.016, 19.688], [-5.034, -0.413, 19.684], [-4.485, 2.226, 19.678], [-7.882, -1.2, 19.691], [-7.321, 1.435, 19.685], [-10.727, -1.993, 19.684], [-10.172, 0.645, 19.68], [-13.568, -2.786, 19.693], [-13.009, -0.147, 19.689], [-16.422, -3.578, 19.689], [-15.858, -0.939, 19.686], [-19.268, -4.365, 19.681], [-16.976, -6.213, 19.691], [-22.11, -5.156, 19.679], [-19.823, -7.004, 19.682], [-22.667, -7.794, 19.692], [-2.884, 1.907, 22.075], [-0.601, 0.062, 22.075], [-5.729, 1.116, 22.075], [-3.445, -0.729, 22.075], [-8.574, 0.325, 22.075], [-6.29, -1.52, 22.075], [-11.419, -0.466, 22.075], [-9.135, -2.311, 22.075], [-14.264, -1.256, 22.075], [-11.98, -3.102, 22.075], [-17.108, -2.047, 22.075], [-14.824, -3.893, 22.075], [-19.953, -2.838, 22.075], [-17.669, -4.684, 22.075], [-22.798, -3.629, 22.075], [-20.514, -5.475, 22.075], [-23.359, -6.266, 22.075], [-3.459, 3.401, 24.428], [-1.175, 1.556, 24.428], [-6.303, 2.61, 24.428], [-4.02, 0.765, 24.428], [-9.148, 1.819, 24.428], [-6.864, -0.026, 24.428], [-10.27, -3.453, 24.428], [-9.709, -0.817, 24.428], [-13.115, -4.244, 24.428], [-12.554, -1.608, 24.428], [-15.96, -5.035, 24.428], [-15.399, -2.399, 24.428], [-18.805, -5.826, 24.428], [-18.244, -3.19, 24.428], [-21.649, -6.617, 24.428], [-21.088, -3.981, 24.428], [-23.933, -4.772, 24.428]]}, "structure_relaxed_by_DFT": {"cell_angstrom": [[-1.723, 4.482, 0.0], [-23.319, -8.964, 0.0], [0.0, 0.0, 29.928]], "elements": ["F", "F", "F", "F", "F", "F", "Al", "Al", "Al", "Al", "F", "F", "F", "F", "F", "F", "F", "F", "F", "F", "F", "F", "Al", "Al", "Al", "Al", "F", "F", "F", "F", "F", "F", "F", "F", "F", "F", "F", "F", "Al", "Al", "Al", "Al", "F", "F", "F", "F", "F", "F", "F", "F", "F", "F", "F", "F", "Al", "Al", "Al", "Al", "F", "F", "F", "F", "F", "F", "F", "F", "F", "F", "F", "F", "Al", "Al", "Al", "Al", "F", "F", "F", "F", "F", "F", "F", "F", "F", "F", "F", "F", "Al", "Al", "Al", "Al", "F", "F", "F", "F", "F", "F", "Ag", "Ag", "Ag", "Ag", "Ag", "Ag", "Ag", "Ag", "Ag", "Ag", "Ag", "Ag", "Ag", "Ag", "Ag", "Ag", "Ag", "Ag", "Ag", "Ag", "Ag", "Ag", "Ag", "Ag", "Ag", "Ag", "Ag", "Ag", "Ag", "Ag", "Ag", "Ag", "Ag", "Ag", "Ag", "Ag", "Ag", "Ag", "Ag", "Ag", "Ag", "Ag", "Ag", "Ag", "Ag", "Ag", "Ag", "Ag", "Ag", "Ag", "Ag", "Ag", "Ag", "Ag", "Ag", "Ag", "Ag", "Ag", "Ag", "Ag", "Ag", "Ag", "Ag", "Ag", "Ag", "Ag", "Ag", "Ag"], "positions_angstrom": [[-9.545, -3.097, 5.5], [-21.205, -7.579, 5.5], [-5.054, 2.615, 5.503], [-16.714, -1.867, 5.503], [-7.877, 0.176, 6.797], [-19.537, -4.306, 6.797], [-4.026, -1.445, 6.904], [-15.685, -5.927, 6.904], [-11.508, 0.614, 6.903], [-23.168, -3.868, 6.903], [-1.625, 1.316, 6.797], [-13.285, -3.166, 6.797], [-11.884, -1.04, 6.922], [-23.544, -5.522, 6.922], [-5.413, -0.468, 6.921], [-17.072, -4.95, 6.921], [-6.192, 1.727, 7.905], [-17.852, -2.755, 7.905], [-10.993, -3.19, 7.902], [-22.653, -7.672, 7.902], [-3.051, -0.632, 8.058], [-14.711, -5.113, 8.058], [-0.953, 2.166, 8.077], [-12.613, -2.316, 8.077], [-6.809, -0.006, 8.078], [-18.469, -4.488, 8.078], [-10.241, 0.665, 8.059], [-21.901, -3.817, 8.059], [-7.124, -1.751, 8.369], [-18.784, -6.233, 8.369], [-2.355, 3.25, 8.37], [-14.015, -1.231, 8.37], [-1.512, 0.986, 9.309], [-13.172, -3.496, 9.309], [-8.015, 0.495, 9.309], [-19.675, -3.987, 9.309], [-11.724, -1.414, 9.477], [-23.383, -5.896, 9.477], [-7.773, -2.988, 9.477], [-19.433, -7.47, 9.477], [-1.943, -0.747, 9.477], [-13.603, -5.229, 9.477], [-5.545, -0.08, 9.477], [-17.205, -4.562, 9.477], [-4.12, 2.014, 9.749], [-15.78, -2.468, 9.749], [-9.263, -2.014, 9.749], [-20.922, -6.496, 9.749], [-10.156, 0.206, 10.577], [-21.816, -4.277, 10.577], [-3.296, -0.232, 10.576], [-14.956, -4.715, 10.576], [-7.006, -2.165, 10.926], [-18.666, -6.649, 10.927], [-4.805, 0.743, 10.844], [-16.464, -3.739, 10.845], [-10.622, -1.529, 10.844], [-22.282, -6.012, 10.845], [-2.546, 3.636, 10.927], [-14.206, -0.844, 10.926], [-11.041, -3.256, 11.038], [-22.701, -7.739, 11.041], [-6.271, 1.746, 11.038], [-17.931, -2.738, 11.041], [-5.427, -0.487, 11.978], [-17.088, -4.97, 11.978], [-11.908, -1.033, 11.977], [-23.568, -5.518, 11.978], [-4.031, 1.597, 12.237], [-15.69, -2.891, 12.242], [-23.243, -8.914, 12.306], [-11.583, -4.429, 12.304], [-7.46, 2.253, 12.304], [-19.12, -2.23, 12.306], [-9.476, -1.645, 12.238], [-21.136, -6.127, 12.238], [-8.057, 0.51, 12.472], [-19.721, -3.971, 12.482], [-1.535, 0.94, 12.48], [-13.196, -3.539, 12.479], [-2.378, 3.238, 13.474], [-14.039, -1.234, 13.466], [-7.145, -1.766, 13.468], [-18.804, -6.247, 13.47], [-10.889, -3.582, 13.573], [-22.548, -8.07, 13.576], [-8.556, -0.818, 13.424], [-20.218, -5.304, 13.429], [-2.798, 1.592, 13.428], [-14.454, -2.882, 13.43], [-6.379, 2.088, 13.576], [-18.038, -2.393, 13.576], [-3.16, 0.626, 14.692], [-14.803, -3.807, 14.722], [-9.459, -0.344, 14.692], [-21.121, -4.849, 14.704], [-3.211, 3.359, 17.292], [-0.927, 1.517, 17.277], [-6.072, 2.564, 17.257], [-3.793, 0.724, 17.302], [-8.909, 1.779, 17.285], [-6.626, -0.071, 17.276], [-10.041, -3.5, 17.266], [-9.467, -0.868, 17.318], [-12.863, -4.292, 17.283], [-12.324, -1.655, 17.274], [-15.729, -5.084, 17.282], [-15.166, -2.437, 17.306], [-18.562, -5.867, 17.279], [-18.009, -3.235, 17.254], [-21.408, -6.663, 17.292], [-20.847, -4.016, 17.301], [-23.707, -4.812, 17.27], [-2.194, 0.394, 19.643], [-1.63, 3.028, 19.646], [-5.036, -0.4, 19.64], [-4.485, 2.241, 19.636], [-7.88, -1.189, 19.65], [-7.322, 1.446, 19.64], [-10.733, -1.98, 19.64], [-10.173, 0.658, 19.638], [-13.572, -2.774, 19.646], [-13.01, -0.136, 19.644], [-16.423, -3.563, 19.638], [-15.862, -0.924, 19.642], [-19.261, -4.353, 19.642], [-16.977, -6.201, 19.641], [-22.113, -5.142, 19.64], [-19.824, -6.988, 19.644], [-22.669, -7.78, 19.643], [-2.891, 1.888, 21.994], [-0.607, 0.043, 21.994], [-5.736, 1.098, 21.994], [-3.452, -0.748, 21.994], [-8.58, 0.306, 21.994], [-6.297, -1.539, 21.994], [-11.425, -0.484, 21.994], [-9.142, -2.33, 21.994], [-14.27, -1.275, 21.994], [-11.986, -3.121, 21.994], [-17.115, -2.066, 21.994], [-14.831, -3.912, 21.994], [-19.96, -2.857, 21.994], [-17.676, -4.703, 21.994], [-22.804, -3.648, 21.994], [-20.521, -5.494, 21.994], [-23.365, -6.284, 21.994], [-3.465, 3.382, 24.346], [-1.181, 1.537, 24.346], [-6.31, 2.591, 24.346], [-4.026, 0.746, 24.346], [-9.155, 1.8, 24.346], [-6.871, -0.045, 24.346], [-10.277, -3.472, 24.346], [-9.716, -0.836, 24.346], [-13.122, -4.263, 24.346], [-12.56, -1.627, 24.346], [-15.966, -5.054, 24.346], [-15.405, -2.418, 24.346], [-18.811, -5.845, 24.346], [-18.25, -3.209, 24.346], [-21.656, -6.636, 24.346], [-21.095, -4.0, 24.346], [-23.94, -4.79, 24.346]]}, "run_times": ["search of a film's placings with PET-MAD (164 atoms): 86 s on 16 vCPUs (AMD EPYC).", "r²SCAN+rVV10 relaxation of a slab, 5 runs (68 to 164 atoms): 54 to 460 s each on 16 vCPUs (AMD EPYC).", "r²SCAN+rVV10 levels of a slab (164 atoms): 98 s on 16 vCPUs (AMD EPYC)."]}